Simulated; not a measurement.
{"formula": "Sc6MnZn5", "space_group": "Immm", "property": "orbital make-up of the electronic states", "method": {"name": "r²SCAN, with Löwdin's projections of the states", "program": "our DFT code", "known_error": "In our tests on 61 crystals, our DFT code and VASP agreed within 0.05 eV on a centre and 1 point on a share nine times in ten, but another choice of orbitals often changes a share by 10 to 60% of itself, and typically moves a centre by 0.1 eV, or by 0.3 for an early metal's d and 0.7 for a metal's p."}, "notes": ["Our DFT code projects the states on free atoms' orbitals, made orthogonal by Löwdin's method, and our own script averages over energy, so counts and shares are approximate.", "A shell's centre is the mean energy of the middle 80% of its filled states, over all its element's atoms, and its marks are the means around their 10% and 90% points. Its count includes its share of the bonds, so a formally empty shell has one too.", "In our tests against measurement (in arXiv:1505.05245 and arXiv:2007.11150), r²SCAN put the d states of Zn and Cd 1.6 to 3.2 eV too high.", "Energies are from the Fermi level, and states are counted down to −12 eV, or −17 for Sc 3d and Zn 3d. A shell may have gaps between its marks, so its centre is a mean and needn't be a level. Weight in a distant band can pull a mark far out, and the centre too.", "Densities of states are of both spins, and are converged to about 5%, except beside narrow peaks and in dips. Those at the Fermi level are averaged over about 0.1 eV, so beside a steep edge they take in its tail.", "The rest of the states lies in shells that aren't named, such as most elements' outer s, or in no orbital, as between the atoms. Most metals' empty p shells aren't projected on, so their neighbours' counts and shares take in part of that weight.", "The d shell of Sc is wide enough to take in part of the neighbours' states, so its weight in the filled states and at the Fermi level can be too high.", "The remaining notes are on the crystal's structure and ground state.", "r²SCAN can give a metal moments that are too large, or that the real one lacks, and can choose the wrong order."], "values": {"filled_shells": {"Sc 3d": {"electrons_per_atom": 2.1, "centre_eV": -1.52, "lower_mark_eV": -4.4, "upper_mark_eV": -0.2}, "Mn 3d": {"electrons_per_atom": 5.5, "centre_eV": -3.46, "lower_mark_eV": -4.0, "upper_mark_eV": -1.5}, "Zn 3d": {"electrons_per_atom": 9.9, "centre_eV": -7.21, "lower_mark_eV": -7.3, "upper_mark_eV": -7.1}}, "states_at_the_fermi_level_per_eV_per_atom": 0.84, "mean_states_per_eV_per_atom_in_ranges_from_the_fermi_level": {"−1.5 to 0 eV": 0.71, "−0.3 to 0 eV": 0.73, "0 to 0.3 eV": 0.96, "0 to 1.5 eV": 0.86}, "shares_at_the_fermi_level_percent": {"Sc 3d": 70, "Mn 3d": 9, "Zn 3d": 1, "the rest": 20}, "states_at_the_fermi_level_per_eV_per_atom_of_its_element": {"Sc 3d": 1.17, "Mn 3d": 0.94, "Zn 3d": 0.02}}, "structure": {"cell": {"a": 4.71, "b": 6.712, "c": 14.194}, "sites": [["Sc", "4g", 0, 0.2556, 0], ["Sc", "8l", 0, 0.2475, 0.331], ["Mn", "2b", 0, 0.5, 0.5], ["Zn", "2c", 0.5, 0.5, 0], ["Zn", "4i", 0, 0, 0.1595], ["Zn", "4j", 0.5, 0, 0.3342]], "relaxed_in": "r²SCAN", "starting_structure": "a calculated one from the Alexandria database"}, "ground_state": {"method": "r²SCAN", "program": "our DFT code", "energy_above_hull_meV_per_atom": 28, "magnetic_order": "ferromagnetic"}, "notes_on_the_results": {"notes": ["Within 1.5 eV of the Fermi level the density of states, per eV and atom and averaged over about 0.1 eV, is highest (1.30) at +1.45 eV. Within 1.5 eV of the Fermi level it is lowest (0.36) at +0.90 eV."]}, "run_times": {"this_property": ["Our DFT code, r²SCAN single point with density of states (12 atoms, 8×8×8 k-mesh, 15×15×15 k-mesh for the density of states, spin-polarised): 2.2 min on 16 vCPUs (AMD EPYC)."]}}